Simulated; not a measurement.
{"formula": "Ti5CuSb3", "space_group": "P6_3/mcm", "property": "relaxed structure and formation energy", "method": {"name": "r²SCAN", "program": "dft", "known_error": "On compounds other than oxides and halides in our tests, it missed measured formation enthalpies by 0.06 eV per atom and volumes by 1.6% on average. Its competing phases and elements may have used one too. Put on one zero, their energies agreed within 0.13 meV per atom in nine of ten, but about one magnetic run in fifty ended in another state."}, "notes": ["A learned potential took the relaxation's first steps, and DFT finished it. No distortion of lower symmetry was looked for, except any that an order of spins or orbitals brings, so the crystal may be unstable against one.", "The values with spin–orbit coupling rest on a further run, with no atom moved. All the others leave it out.", "The hull is built from a list of measured and predicted phases of these elements, in the same method. Most of those were relaxed by a learned potential and then loosely by DFT, which in a few left the potential's cell as it was.", "In our tests the cohesive energies of 22 transition metals missed by 0.4 eV per atom on average, and a compound carries its elements' errors in proportion.", "The states at the Fermi level are averaged over about 0.1 eV.", "A label such as Ti1 counts that element's sites, in the structure's order.", "The formation energy is relative to ω-Ti (lower in r²SCAN than its usual form), fcc Cu and rhombohedral Sb.", "Our list of phases has no other structure of this formula, so none was compared."], "values": {"formation_energy_eV_per_atom": -0.548, "energy_above_hull_meV_per_atom": 0, "cohesive_energy_eV_per_atom": 4.43, "band_gap_eV": 0.0, "states_at_fermi_level_per_eV_per_atom": 0.53, "unenhanced_sommerfeld_coefficient_mJ_per_K2_per_mol_of_atoms": 1.25, "density_g_per_cm3": 7.05, "volume_Å3_per_atom": 17.48, "magnetic_order": "none", "formation_energy_with_spin_orbit_eV_per_atom": -0.546, "band_gap_with_spin_orbit_eV": 0.0, "states_at_fermi_level_with_spin_orbit_per_eV_per_atom": 0.53, "dimensions_of_bonding": 3, "is_polar": false, "nearest_neighbours_Å": {"Ti–Cu": 2.57, "Ti–Ti": 2.74, "Ti–Sb": 2.77}, "neighbours": {"Ti1": "8 Ti (2 at 2.74 and 6 at 3.32 Å) and 6 Sb at 2.88 Å", "Ti2": "2 Cu at 2.57 Å, 5 Sb (2 at 2.77, 1 at 2.85 and 2 at 2.90 Å) and 8 Ti (4 at 3.32 and 4 at 3.50 Å)", "Cu": "6 Ti at 2.57 Å and 2 Cu at 2.74 Å", "Sb": "9 Ti at 2.77 to 2.90 Å"}, "shortest_distances_of_other_pairs_Å": {"Sb–Sb": 3.34, "Cu–Sb": 3.41}, "lowest_mixture_of_other_formulas": [{"formula": "Ti10CuSb5", "space_group": "I422", "share_of_atoms": 0.711, "formation_energy_eV_per_atom": -0.546, "structure_is_by_analogy": true}, {"formula": "TiSb", "space_group": "P6_3/mmc", "share_of_atoms": 0.222, "formation_energy_eV_per_atom": -0.567, "structure_is_from": "the Materials Project"}, {"formula": "Cu", "share_of_atoms": 0.067}], "energy_above_that_mixture_meV_per_atom": -33}, "structure": {"cell": {"a": 8.145, "c": 5.476}, "sites": [["Ti", "4d", "1/3", "2/3", 0], ["Ti", "6g", 0.2671, 0, 0.25], ["Cu", "2b", 0, 0, 0], ["Sb", "6g", 0.617, 0, 0.25]], "relaxed_in": "r²SCAN", "before_relaxation": {"source": "a calculated one from the Materials Project", "space_group": "P6_3/mcm", "cell": {"a": 8.153, "c": 5.478}, "sites": [["Ti", "4d", "1/3", "2/3", 0], ["Ti", "6g", 0.2667, 0, 0.25], ["Cu", "2b", 0, 0, 0], ["Sb", "6g", 0.6166, 0, 0.25]]}}, "notes_on_the_results": {"notes": ["The relaxed crystal is itself among the listed phases, one from the Materials Project, and the Materials Project or the COD lists a sample in its space group.", "No lower state came from starting with parallel spins."]}, "run_times": {"relaxation_and_ground_state": ["r²SCAN single point, 3 runs (18 atoms): from 17 s (175 k-points, light settings) to 34 s (324 k-points) on 4 vCPUs (AMD EPYC), summing to 71 s.", "r²SCAN single point, 2 runs (18 atoms, 175 k-points, spin-polarised, light settings): 10 to 13 s each on 16 vCPUs (AMD EPYC).", "r²SCAN relaxation (18 atoms, 175 k-points, 4 steps): 11 s on 16 vCPUs (AMD EPYC).", "r²SCAN single point with band energies (18 atoms, 175 k-points, bands at 78 k-points): 15 s on 16 vCPUs (AMD EPYC).", "r²SCAN single point with density of states (18 atoms, 96 k-points, 768-point k-mesh for the density of states): 10 s on 16 vCPUs (AMD EPYC).", "r²SCAN+SOC single point with density of states (18 atoms, 96 k-points, 768-point k-mesh for the density of states): 51 s on 16 vCPUs (AMD EPYC).", "Together these used 34 vCPU-minutes."]}}